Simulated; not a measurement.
{"title": "the first reaction of F• near the Ge–Ge back bond of (*Ge)₃GeCl, on Ge(111), with one Cl on each top Ge atom", "sort": "an etchant's first reaction at a bond", "process": "chemical etching, by neutral molecules or atoms in a vacuum, with no ions, light or solvent", "equation": "the surface + F(g) → F (on the site's own Ge46), with none of the surface's bonds parted", "notation": "A star marks an atom that is bound to the rest of the solid, a dot a dangling bond, and (g) one molecule or atom in the gas.", "surface": "Ge(111), with one Cl on each top Ge atom.", "molecules": ["F, fluorine atom"], "method": {"slab": "The slab was cut from the bulk crystal, with 3 bilayers and an H-capped back. The lowest bilayer and its H are held. For this record DFT relaxed all but the 27 held atoms of the slab's 72 (Ge₅₄H₉Cl₉), in a periodic cell of 12.00 by 12.00 Å at 120° (1.25 nm²) that is 25 Å high. The cell's sides and the held atoms' places were set beforehand, with our DFT code, another plane-wave PAW code.", "dft": "Plane-wave PAW DFT in VASP 6.6.1, with a cutoff of 500 eV, a 2×2 mesh of k-points shifted from Γ by 0.5 and 0.5 of a step, Gaussian smearing of 0.01 eV and a dipole correction. Each gas is one molecule in a box, at the same cutoff. The PAW datasets are VASP's Cl_h, F_GW_new, Ge_GW, Ge_d and H_GW, whose projectors are applied in real space on slabs. Of an element's two, the one with the d shell as valence is for its atoms in the bonds that the search named, those that leave, those bound to N, O or F before the step, and a gas's. Structures were converged on r²SCAN+rVV10's own forces, to 0.045 eV/Å unless a doubt says otherwise, by our optimiser, in which a learned potential only chooses the next point. Each energy is then a single point from a fresh start, with its total moment held at a whole number. Where a closed shell on a slab had orbitals that polarise easily, or a narrow gap, a start with opposed moments was tried too, and a triplet if that won, if the gap was narrow or, in r²SCAN+rVV10, if one atom had filled and empty levels close together. A molecule with a small gap was tried at other total moments. Other methods began from r²SCAN+rVV10's moments, and on a slab kept an open shell's total. The lowest state is given, and that search can miss a lower one. The values in HSE06-D3(BJ), rev-vdW-DF2 and RPBE are such single points on r²SCAN+rVV10's structures, and not those methods' own minima or saddles. RPBE has no dispersion term, so can put a state that dispersion binds, as it does a large adsorbed molecule, far too high. Short launches in RPBE start each run, seed its spins, and print the charges of r²SCAN+rVV10's orbitals, which they then hold still. Their energies and forces, of which VASP can warn, aren't used. HSE06's exact exchange is on VASP's coarser grid (PRECFOCK = Fast), which by an estimate puts about 1% of such cases off by 0.02 to 0.05 eV, or over 10% of a small value.", "search": "Paths were searched with the potential PET-MAD (PET-MAD-S 1.6, learned from r²SCAN without spin), with D3(BJ) added. From 4 choices of reacting atoms it relaxed 98 poses with the bonds half made, tried to climb from 4 of them to saddles, and drove the bonds from 26 other starts, and found 2 paths, repeats included. The choices were of these sorts: at the reacting atom; at its neighbour. 2 of the lowest paths were then tried in DFT. The record gives one that runs downhill from the gas if there is one, and otherwise the lowest, preferring those without side reactions. Each saddle has a negative curvature in DFT, and was followed down on both sides. A lower path, or another reaction altogether, may exist. Any barrier between the gas and the path's start wasn't searched for in DFT. Beside those counts, a second search from 24 new starts, with another learned potential, offered DFT one further path. Paths that begin after some other reaction were refused.", "zero_point_terms": "They are harmonic, from the vibrations of 6 atoms at and around the reacting bonds, with all the others held. DFT's are from central differences of 0.03 Å, which soften the turning of an X–H, so that a free H₂'s or HF's reads up to about 200i cm⁻¹. "}, "known_errors": ["For five abstractions of H from silanes and germane by H or Br atoms in the gas, whose measured activation energies are 0.03 to 0.22 eV, r²SCAN+rVV10 and HSE06-D3(BJ) gave no barrier, and CCSD(T) on r²SCAN+rVV10's paths was 67% too low, so all missed our mark. The highest step of one atom's removal didn't predict the measured activation energies of eight whole etches of Si and SiO₂, and missed our mark. Three of those, all by halogens or their atoms, had a stage for which no path to a stable product was found, and the other five were off by 0.8 eV on average (about 80%). These checks, and any counts of repeated searches, are from calculations in our DFT code, another code. The quickest 26 of 28 steps that were searched afresh in both codes had the same sort of outcome, though in one a search found only a part of the path. Their r²SCAN+rVV10 barriers and other energies differed by a mean 0.018 eV (under 2%), and by at most 0.05 eV but for two reaction energies (0.13 and 0.28 eV), whose searches probably found different products. The other 2 weren't compared.", "In a random 44 steps with a whole barrier, a harder search from another seed moved that by a mean 0.04 eV (3%), and lowered no highest saddle by over 0.05 eV, but in two it found only a barrier 0.3 or 0.5 eV (5 or 48%) higher. Of eight with a partial or stray path, it lowered one by 1.05 eV (75% of those barriers' mean). Of 11 with no barrier, it gave a saddle in one. ", "Energies are electronic ones, extrapolated to no smearing, with no zero-point, thermal or entropy terms and no spin–orbit coupling. They hold for this slab and coverage, and the slab's size wasn't varied for this case.", "Only this bond was searched, so the etchant may react more easily at another. "], "doubts": ["Semilocal DFT spreads an unpaired electron too widely, which usually lowers a radical's barriers, and can remove them.", "Some of these results are doubtful; see the notes after them."], "reacting_bonds": {"mechanism_searched": "A search for the cleavage of just this bond found no path from the whole etchant and surface. So this one asked only for the radical's binding to either of its atoms, and the equation tells what followed.", "how_the_search_began": "at the reacting atom", "bonds_to_form": ["Ge46–F73"]}, "outcome": "One saddle was found on the path. The etchant first binds elsewhere (Ge52–F73), so the path starts from there.", "values": [{"quantity": "barrier, from where the etchant first binds", "definition": "The energy of the saddle less that of the path's start.", "eV": {"r²SCAN+rVV10": 0.14, "HSE06-D3(BJ)": 0.14, "rev-vdW-DF2": 0.09, "RPBE": 0.09}}, {"quantity": "saddle's energy from the gas", "definition": "The energy of the saddle less that of the reactants apart. It's negative where the saddle lies below the gas's level.", "eV": {"r²SCAN+rVV10": -2.44, "HSE06-D3(BJ)": -1.91, "rev-vdW-DF2": -2.93, "RPBE": -2.21}}, {"quantity": "reverse barrier, for a part of the step", "definition": "The energy of the saddle less that of the path's end.", "eV": {"r²SCAN+rVV10": 0.14, "HSE06-D3(BJ)": 0.2, "rev-vdW-DF2": 0.05, "RPBE": 0.05}}, {"quantity": "reaction energy", "definition": "The energy of the path's end less that of the reactants apart. It's negative where the step releases energy. The product is the minimum in which this path ends, and may not be the lowest.", "eV": {"r²SCAN+rVV10": -2.57, "HSE06-D3(BJ)": -2.11, "rev-vdW-DF2": -2.98, "RPBE": -2.27}}], "notes": ["HSE06-D3(BJ)'s values, and any that build on them, are less sure for the path's start, the saddle and the path's end, where r²SCAN+rVV10's gap is under 0.3 eV, since exact exchange on so few k-points can open a false gap."], "states": {"about": "All of these are r²SCAN+rVV10's, unless a key names another method. An atom's number is its place in the cell, and a bonded neighbour is any atom within about 1.3 times the sum of the covalent radii, which at a saddle can be a mere contact. Energies count from the surface before the step, with any arriving gas far away. An imaginary wavenumber is from DFT's curvature along a direction that the optimiser's model gave, so its size is roughly a lower limit. An atom's moment is that within its Voronoi cell. A slab's gap and edges are those of the whole thin slab at its k-points, surface states and underside included, so they aren't the material's own. Those points omit Γ, so they can overstate even the slab's gap, and serve only to compare states. The dipole is the whole cell's, and is positive where its positive end is on top. Bader's charges are left out where their basins were doubtful, and on a slab with covalent bonds between like atoms, where their signs can mislead. Hirshfeld's are on another scale, and are usually several times smaller. ", "in_order": [{"state": "the surface before the step", "is": "a minimum", "bonded_neighbours_Å": {"Ge46": "Cl64 2.15, Ge39 2.44, Ge40 2.44, Ge37 2.44"}, "hirshfeld_charges_e": {"Ge46": 0.11}, "gap_eV": {"r²SCAN+rVV10": 1.37, "HSE06-D3(BJ)": 1.72}, "band_edges_from_the_vacuum_eV": {"r²SCAN+rVV10": {"highest_filled": -6.28, "lowest_empty": -4.91}, "HSE06-D3(BJ)": {"highest_filled": -6.53, "lowest_empty": -4.81}}, "dipole_e_Å": -1.17}, {"state": "the arriving gas", "is": "an atom of F", "bonded_neighbours_Å": {"F73": "none"}, "hirshfeld_charges_e": {"F73": 0.0}, "moments_muB": {"molecule": 1.0, "F73": 1.0}}, {"state": "the path's start", "is": "a minimum", "energy_eV": -2.58, "lengths_Å": {"Ge46–F73": 2.8}, "bonded_neighbours_Å": {"Ge46": "Cl64 2.15, Ge40 2.44, Ge39 2.45, Ge37 2.46", "F73": "Ge52 1.84"}, "hirshfeld_charges_e": {"Ge46": 0.13, "F73": -0.24}, "moments_muB": {"cell": 1.0, "Ge43": 0.13}, "gap_eV": {"r²SCAN+rVV10": 0.0, "HSE06-D3(BJ)": 0.09}, "dipole_e_Å": -1.27, "other_bonds_since_the_reactants": "Ge52–F73 formed"}, {"state": "the saddle", "is": "a saddle", "energy_eV": -2.44, "lengths_Å": {"Ge46–F73": 2.09}, "bonded_neighbours_Å": {"Ge46": "F73 2.09, Cl64 2.15, Ge39 2.45, Ge37 2.45, Ge40 2.59", "F73": "Ge46 2.09, Ge52 2.10"}, "hirshfeld_charges_e": {"Ge46": 0.17, "F73": -0.23}, "moments_muB": {"cell": 1.0}, "gap_eV": {"r²SCAN+rVV10": 0.0, "HSE06-D3(BJ)": 0.0}, "dipole_e_Å": -1.26, "other_bonds_since_the_reactants": "Ge52–F73 formed"}, {"state": "the path's end", "is": "a minimum", "energy_eV": -2.57, "lengths_Å": {"Ge46–F73": 1.82}, "bonded_neighbours_Å": {"Ge46": "F73 1.82, Cl64 2.16, Ge39 2.46, Ge37 2.47, Ge40 2.78", "F73": "Ge46 1.82"}, "hirshfeld_charges_e": {"Ge46": 0.21, "F73": -0.23}, "moments_muB": {"cell": 1.0, "Ge40": 0.22}, "gap_eV": {"r²SCAN+rVV10": 0.0, "HSE06-D3(BJ)": 0.0}, "dipole_e_Å": -1.24}]}, "structures": {"about": "Positions in Å of the reacting groups and the atoms that hold them, with the vacuum along +z. The minima and saddles are r²SCAN+rVV10's. The slab is periodic in its plane, so two bonded atoms may be printed a cell apart.", "the path's start": "Ge37 2.04 8.12 14.09; Ge39 3.98 4.63 14.12; Ge40 6.05 8.06 14.03; Ge46 4.05 6.96 14.88; Ge52 0.34 6.74 15.21; Cl64 4.32 7.10 17.01; F73 1.74 5.94 16.08", "the saddle": "Ge37 2.01 8.19 14.03; Ge39 3.98 4.57 14.10; Ge40 5.89 7.97 14.11; Ge46 3.77 6.82 15.05; Ge52 0.24 6.83 15.05; Cl64 4.40 7.12 17.08; F73 2.01 6.05 15.87", "the path's end": "Ge37 1.97 8.13 14.09; Ge39 4.02 4.55 14.10; Ge40 5.84 7.98 14.11; Ge46 3.64 6.70 15.22; Ge52 -0.04 6.95 14.89; Cl64 4.62 7.25 17.06; F73 2.25 5.93 16.11"}, "notes_on_the_results": {"doubts": ["One of the potential's lowest adsorbed complexes reacted as DFT relaxed it, by this step or another, so there may be a way with no barrier.", "In the path's start, the saddle and the path's end the slab has no gap over its k-points, as where a carrier spreads through it, so its total moment is only the one that was imposed. "]}, "run_times": ["search for the step's paths with the learned potential PET-MAD and D3(BJ), 2 runs (73 atoms): 2,331 to 2,934 s each on 16 vCPUs (AMD EPYC).", "starts for a second search with the learned potential PET-MAD and D3(BJ), 2 runs (73 atoms): 71 to 112 s each on 8 vCPUs (AMD EPYC).", "searches for saddles and their ends with a learned potential, and not DFT, 2 runs (73 atoms): 35 to 47 s each on one shared H100.", "search for the lowest product with the learned potential PET-MAD and D3(BJ) (73 atoms): 190 s on 16 vCPUs (AMD EPYC).", "r²SCAN+rVV10 relaxation in VASP, with the learned potential PET-MAD choosing the steps (72 atoms): 1,222 s on 16 vCPUs (Intel Xeon).", "r²SCAN+rVV10 single point in VASP, after a rough start in RPBE, 8 runs (72 to 73 atoms): 305 to 1,521 s each on 32 vCPUs (AMD EPYC).", "r²SCAN+rVV10 relaxation of a molecule in VASP, with the learned potential PET-MAD choosing the steps (1 atoms): 161 s on 8 vCPUs (AMD EPYC).", "r²SCAN+rVV10 single point of a molecule in VASP, after a rough start in RPBE (1 atoms): 310 s on 8 vCPUs (AMD EPYC).", "r²SCAN+rVV10 relaxation in VASP, with the learned potential PET-MAD choosing the steps, 4 runs (72 to 73 atoms): 444 to 20,542 s each on 32 vCPUs (AMD EPYC, Intel Xeon).", "rev-vdW-DF2 single point of a molecule in VASP, after a rough start in RPBE (1 atoms): 134 s on 8 vCPUs (AMD EPYC).", "RPBE single point of a molecule in VASP, after a rough start in RPBE (1 atoms): 74 s on 8 vCPUs (AMD EPYC).", "HSE06-D3(BJ) single point of a molecule in VASP, after a rough start in RPBE (1 atoms): 70 s on 8 vCPUs (AMD EPYC).", "rev-vdW-DF2 single point in VASP, after a rough start in RPBE (72 atoms): 291 s on 16 vCPUs (AMD EPYC).", "RPBE single point in VASP, after a rough start in RPBE (72 atoms): 390 s on 16 vCPUs (Intel Xeon).", "HSE06-D3(BJ) single point in VASP, after a rough start in RPBE, 5 runs (72 to 73 atoms): 1,087 to 3,543 s each on 32 vCPUs (AMD EPYC, Intel Xeon).", "rev-vdW-DF2 single point in VASP, after a rough start in RPBE, 4 runs (73 atoms): 301 to 473 s each on 32 vCPUs (AMD EPYC).", "RPBE single point in VASP, after a rough start in RPBE, 4 runs (73 atoms): 273 to 323 s each on 32 vCPUs (AMD EPYC, Intel Xeon).", "r²SCAN+rVV10 force constants by finite differences in VASP, 6 runs (72 to 73 atoms): 3,639 to 14,838 s each on 32 vCPUs (AMD EPYC, Intel Xeon).", "r²SCAN+rVV10 force constants by finite differences in VASP (1 atoms): 481 s on 8 vCPUs (AMD EPYC).", "single points on a second search's paths with the learned potential PET-MAD and D3(BJ) (73 atoms): 27 s on 4 vCPUs (AMD EPYC).", "r²SCAN+rVV10 search for saddles and their ends in VASP, with the learned potential PET-MAD choosing the steps (73 atoms): 4,725 s on 32 vCPUs (AMD EPYC).", "search for open lines to the bond with the learned potential PET-MAD and D3(BJ) (73 atoms): 545 s on 16 vCPUs (AMD EPYC).", "r²SCAN+rVV10 search for a direct attack in VASP, with the learned potential PET-MAD choosing the steps, 5 runs (73 atoms): 32,928 to 40,708 s each on 32 vCPUs (AMD EPYC).", "search for an intact product with the learned potential PET-MAD and D3(BJ) (73 atoms): 172 s on 16 vCPUs (AMD EPYC)."]}